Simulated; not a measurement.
{"formula": "PbCdF6", "space_group": "P-31c", "property": "spin–orbit splittings at the band edges", "method": {"name": "r²SCAN with spin–orbit coupling", "program": "dft", "known_error": "In our tests on 11 semiconductors with no atom heavier than tellurium, r²SCAN's split-off energies were typically 5% under the measured ones (in Carrier and Wei, arXiv:cond-mat/0403409), while its gaps are usually too narrow, and its spin splittings have had only one test against measurement (Sakano et al., arXiv:1205.3005)."}, "notes": ["The bands, and so the gap, were made self-consistent with spin–orbit coupling, with no atom moved.", "The crystal has an inversion, which with time reversal keeps every level twofold, so no band's spins are split.", "The remaining notes are on the crystal's structure and ground state.", "The gap of a halide in r²SCAN is typically 25 to 35% too narrow, by our tests."], "structure": {"cell": {"a": 5.277, "c": 10.286}, "sites": [["Pb", "2c", "1/3", "2/3", 0.25], ["Cd", "2b", 0, 0, 0], ["F", "12i", 0.0201, 0.3452, 0.1306]], "relaxed_in": "r²SCAN", "starting_structure": "a calculated one from the Alexandria database"}, "values": {"r²SCAN_gap_without_the_coupling_eV": 3.07, "r²SCAN_gap_with_the_coupling_eV": 3.07, "valence_top_at": "Γ", "conduction_bottom_at": "Γ", "valence_spin_splitting_meV": 0, "valence_spin_splitting_coefficient_α_eV_Å": 0, "conduction_spin_splitting_meV": 0, "conduction_spin_splitting_coefficient_α_eV_Å": 0}, "ground_state": {"method": "r²SCAN", "program": "dft", "energy_above_hull_meV_per_atom": 0, "magnetic_order": "none"}, "notes_on_the_results": {"notes": ["Without the coupling, neither edge is a threefold level that lies clear of the other bands, so no split-off energy is given."]}, "run_times": {"this_property": ["r²SCAN+SOC single point with band energies (16 atoms, 48 k-points, with a search for the band edges over many further k-points): 16 s on 16 vCPUs (Intel Xeon)."]}}